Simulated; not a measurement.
{"material": "amorphous Mg₀.₆Zr₀.₄O₁.₄ on monolayer MoS₂", "family": "amorphous insulators on monolayer channels", "design": {"channel": "MoS2", "host": "Mg", "guest": "Zr", "share": 0.4, "nitrogen": 0}, "what": "one cell of amorphous Mg₀.₆Zr₀.₄O₁.₄", "formula": "Mg28Zr19O66", "method": "Quenched from the melt with the learned potential PET-MAD, which also gave the vibrations, and relaxed with its cell in r²SCAN (our DFT code). The gap with vibrations is from one snapshot, so its difference from the gap at rest is noisy. A gap is at Γ. It passes over one filled level for every 20 anions, and up to as many empty ones that are spread over fewer than ten atoms. The optical permittivity is from r²SCAN in VASP.", "check_against_measurements": {"summary": "This method failed its check, against 20 barriers for holes by photoemission on MoS₂ and WS₂ of one or more layers. A change of insulator was 1.31 eV off (root mean square), where 0.5 was allowed and predicting no change gives 1.28. The values were 1.0 eV off, and the worst, one each of TiO₂ and ZnO, 2.5 eV. Three changes of channel on silica were 0.95 eV off, against 0.57. Six conduction edges by internal photoemission were from 0.4 eV too low to 1.4 eV too high. These figures are from before hydrogen was tethered to the anions in the melt. The channel's gap, which the barrier for electrons subtracts, is unchecked, as are the density, the permittivity and the bonds.", "properties": {}}, "caveats": ["By our own rule, a cell is partly crystallised if its cations' strongest Bragg peak is over half a perfect crystal's. Glassy ones have 0.15 to 0.4 of it, and some lie between.", "The hybrid's gaps of these glasses can miss those of real films by about 2 eV either way. Silica's is 9.9 eV against a measured 8.9 (Afanas'ev and Stesmans, 2000)."], "quench_ps": 14.7, "partly_crystallised": false, "density_g_cm3": 4.071, "optical_permittivity_zz": 3.562, "gap_ev": {"r2scan": 4.054, "hse06": 5.095, "dielectric_dependent_pbe0": 6.123, "dielectric_dependent_pbe0_with_vibrations": 5.811}, "cations": {"Mg": {"anions_around": 5.071, "median_bond_angstrom": 2.058}, "Zr": {"anions_around": 5.842, "median_bond_angstrom": 2.1}}, "largest_force_left_ev_angstrom": 0.026, "structure_from_learned_potential": {"lattice_angstrom": [[11.238, 0.0, 0.0], [0.0, 11.238, 0.0], [0.0, 0.0, 11.238]], "sites_fractional": [["Mg", 0.1037, 0.9179, 0.3676], ["O", 0.3562, 0.9226, 0.999], ["O", 0.8035, 0.7074, 0.3612], ["O", 0.5041, 0.1525, 0.035], ["O", 0.0683, 0.3746, 0.0893], ["Mg", 0.5984, 0.912, 0.6293], ["Mg", 0.7948, 0.7812, 0.1975], ["O", 0.2305, 0.4902, 0.8621], ["O", 0.9057, 0.3865, 0.5998], ["O", 0.6279, 0.7649, 0.1652], ["O", 0.714, 0.5029, 0.7926], ["Mg", 0.9646, 0.9799, 0.6559], ["Zr", 0.3566, 0.243, 0.9938], ["O", 0.4454, 0.5551, 0.7769], ["O", 0.4697, 0.5828, 0.4932], ["O", 0.2964, 0.1625, 0.1542], ["Zr", 0.4802, 0.7914, 0.077], ["Zr", 0.0989, 0.7056, 0.6688], ["O", 0.2562, 0.6224, 0.6302], ["Mg", 0.9933, 0.2487, 0.6719], ["O", 0.6527, 0.4204, 0.4428], ["O", 0.1121, 0.731, 0.8538], ["Mg", 0.9382, 0.5034, 0.1161], ["Mg", 0.0489, 0.4113, 0.4962], ["Zr", 0.2833, 0.4452, 0.6802], ["Zr", 0.2415, 0.2082, 0.4327], ["O", 0.0638, 0.2228, 0.5016], ["O", 0.9481, 0.8398, 0.2819], ["O", 0.285, 0.1318, 0.6032], ["O", 0.5841, 0.9007, 0.9679], ["O", 0.7393, 0.6241, 0.5687], ["Mg", 0.8407, 0.5261, 0.6643], ["Zr", 0.9892, 0.9567, 0.1361], ["O", 0.9697, 0.9585, 0.4831], ["O", 0.009, 0.1093, 0.0581], ["O", 0.0307, 0.5951, 0.5104], ["Mg", 0.4647, 0.1894, 0.2405], ["Mg", 0.2684, 0.9526, 0.562], ["Zr", 0.7345, 0.1507, 0.7509], ["Zr", 0.7394, 0.3899, 0.2715], ["O", 0.1464, 0.3328, 0.7255], ["O", 0.0381, 0.0766, 0.2828], ["O", 0.1504, 0.7493, 0.3732], ["Mg", 0.3042, 0.9841, 0.1636], ["Mg", 0.7593, 0.7445, 0.6916], ["O", 0.3822, 0.8291, 0.2367], ["O", 0.6292, 0.2496, 0.6363], ["Mg", 0.2309, 0.7236, 0.2137], ["Mg", 0.2113, 0.1639, 0.7627], ["Mg", 0.1115, 0.2075, 0.1588], ["Zr", 0.808, 0.8748, 0.4421], ["O", 0.7725, 0.0264, 0.3675], ["Mg", 0.6222, 0.2883, 0.0321], ["O", 0.0845, 0.601, 0.1891], ["O", 0.1851, 0.2251, 0.9332], ["Zr", 0.088, 0.3791, 0.9058], ["Mg", 0.68, 0.0697, 0.227], ["Mg", 0.607, 0.6413, 0.8298], ["O", 0.4845, 0.375, 0.9365], ["Mg", 0.8104, 0.4009, 0.9034], ["O", 0.6433, 0.5422, 0.2586], ["O", 0.3656, 0.8098, 0.5179], ["O", 0.5866, 0.0457, 0.7544], ["O", 0.2346, 0.3976, 0.5147], ["O", 0.9257, 0.6725, 0.7253], ["O", 0.8479, 0.6595, 0.082], ["O", 0.3184, 0.4095, 0.0803], ["O", 0.8296, 0.0356, 0.8557], ["O", 0.5769, 0.7622, 0.7081], ["O", 0.1231, 0.8696, 0.6315], ["O", 0.7895, 0.9596, 0.1291], ["O", 0.8279, 0.266, 0.3747], ["O", 0.1588, 0.3119, 0.302], ["O", 0.6154, 0.8228, 0.4441], ["O", 0.3819, 0.1484, 0.8203], ["Mg", 0.9833, 0.1219, 0.8944], ["O", 0.9571, 0.512, 0.9293], ["Zr", 0.3845, 0.5343, 0.9521], ["Zr", 0.4632, 0.9057, 0.3882], ["Zr", 0.6396, 0.6156, 0.4279], ["O", 0.6924, 0.2699, 0.8725], ["O", 0.9386, 0.2864, 0.8469], ["Zr", 0.7589, 0.9099, 0.9571], ["Zr", 0.9887, 0.6524, 0.3438], ["O", 0.9472, 0.8618, 0.9843], ["O", 0.7862, 0.8984, 0.6213], ["O", 0.4095, 0.2592, 0.3953], ["O", 0.8531, 0.1475, 0.6094], ["O", 0.9034, 0.4888, 0.2929], ["O", 0.2975, 0.5717, 0.2953], ["O", 0.156, 0.8811, 0.1357], ["Mg", 0.4777, 0.0239, 0.9118], ["Mg", 0.2934, 0.6562, 0.4477], ["O", 0.4329, 0.3472, 0.653], ["O", 0.5151, 0.0275, 0.2693], ["Zr", 0.9306, 0.1305, 0.4196], ["O", 0.7644, 0.7515, 0.8695], ["Mg", 0.5722, 0.3923, 0.7744], ["O", 0.0585, 0.0905, 0.746], ["Mg", 0.68, 0.5948, 0.0978], ["Mg", 0.2155, 0.8152, 0.9733], ["Zr", 0.9368, 0.6919, 0.9142], ["Mg", 0.7606, 0.3114, 0.532], ["O", 0.5415, 0.6307, 0.9915], ["O", 0.2582, 0.0164, 0.3926], ["O", 0.7567, 0.42, 0.0782], ["O", 0.6365, 0.2469, 0.2079], ["Mg", 0.4373, 0.6842, 0.6387], ["Zr", 0.4643, 0.1582, 0.6517], ["O", 0.4857, 0.0163, 0.5413], ["Zr", 0.2018, 0.4567, 0.2091], ["Mg", 0.474, 0.4021, 0.476], ["O", 0.3167, 0.6828, 0.0437]]}, "structure_after_r2scan": {"lattice_angstrom": [[11.05, -0.13, 0.046], [-0.13, 11.326, -0.23], [0.046, -0.23, 11.316]], "sites_fractional": [["Mg", 0.1035, 0.9188, 0.3553], ["O", 0.3574, 0.9221, 0.0056], ["O", 0.805, 0.7058, 0.3613], ["O", 0.4995, 0.1566, 0.0357], ["O", 0.0618, 0.373, 0.0887], ["Mg", 0.6, 0.9097, 0.6281], ["Mg", 0.7926, 0.7821, 0.1966], ["O", 0.2278, 0.4966, 0.8638], ["O", 0.9094, 0.3866, 0.5974], ["O", 0.6205, 0.7633, 0.1809], ["O", 0.7147, 0.5032, 0.7938], ["Mg", 0.9697, 0.9757, 0.6515], ["Zr", 0.3509, 0.2414, 0.9932], ["O", 0.4458, 0.5542, 0.779], ["O", 0.468, 0.5818, 0.4953], ["O", 0.2898, 0.1656, 0.1539], ["Zr", 0.4805, 0.7935, 0.0816], ["Zr", 0.1014, 0.706, 0.6728], ["O", 0.2591, 0.6248, 0.6341], ["Mg", 0.9951, 0.2511, 0.6691], ["O", 0.6524, 0.4171, 0.4434], ["O", 0.113, 0.732, 0.8562], ["Mg", 0.9334, 0.5049, 0.1141], ["Mg", 0.054, 0.4084, 0.488], ["Zr", 0.2874, 0.448, 0.682], ["Zr", 0.2427, 0.2053, 0.4271], ["O", 0.068, 0.2233, 0.5021], ["O", 0.9448, 0.8439, 0.2795], ["O", 0.288, 0.1318, 0.5961], ["O", 0.5878, 0.9025, 0.976], ["O", 0.7403, 0.6207, 0.5684], ["Mg", 0.8379, 0.5237, 0.6624], ["Zr", 0.9881, 0.9593, 0.1366], ["O", 0.9758, 0.9628, 0.4795], ["O", 0.0043, 0.1079, 0.0583], ["O", 0.0387, 0.5925, 0.5041], ["Mg", 0.4669, 0.188, 0.2321], ["Mg", 0.2633, 0.952, 0.5536], ["Zr", 0.7404, 0.1523, 0.753], ["Zr", 0.7403, 0.3868, 0.2744], ["O", 0.1507, 0.3331, 0.7269], ["O", 0.0396, 0.081, 0.2825], ["O", 0.1484, 0.7538, 0.3728], ["Mg", 0.307, 0.9869, 0.1734], ["Mg", 0.762, 0.7456, 0.6891], ["O", 0.3795, 0.8286, 0.2392], ["O", 0.6326, 0.249, 0.6425], ["Mg", 0.2309, 0.7219, 0.2148], ["Mg", 0.2124, 0.1667, 0.7558], ["Mg", 0.1036, 0.2105, 0.1626], ["Zr", 0.8111, 0.8751, 0.4399], ["O", 0.7689, 0.0231, 0.3705], ["Mg", 0.6239, 0.2885, 0.0326], ["O", 0.0821, 0.6014, 0.1886], ["O", 0.1781, 0.2238, 0.9286], ["Zr", 0.088, 0.3812, 0.9064], ["Mg", 0.6823, 0.0681, 0.2295], ["Mg", 0.6078, 0.6433, 0.8301], ["O", 0.4798, 0.3737, 0.9351], ["Mg", 0.8085, 0.4041, 0.9025], ["O", 0.6376, 0.5339, 0.2617], ["O", 0.367, 0.8129, 0.5133], ["O", 0.5893, 0.0445, 0.7548], ["O", 0.2444, 0.3985, 0.5162], ["O", 0.9269, 0.6675, 0.7255], ["O", 0.8424, 0.6598, 0.0796], ["O", 0.3127, 0.4104, 0.0782], ["O", 0.8308, 0.0404, 0.8578], ["O", 0.5776, 0.7641, 0.7105], ["O", 0.1226, 0.868, 0.6345], ["O", 0.7899, 0.9578, 0.1296], ["O", 0.8295, 0.2636, 0.3733], ["O", 0.1514, 0.3199, 0.3081], ["O", 0.618, 0.82, 0.4494], ["O", 0.3802, 0.1424, 0.8204], ["Mg", 0.9915, 0.1275, 0.8945], ["O", 0.9589, 0.5125, 0.9302], ["Zr", 0.3841, 0.5333, 0.9543], ["Zr", 0.4702, 0.9037, 0.3862], ["Zr", 0.6388, 0.6132, 0.4288], ["O", 0.6898, 0.2719, 0.8729], ["O", 0.936, 0.2862, 0.8436], ["Zr", 0.7644, 0.913, 0.9544], ["Zr", 0.9891, 0.6521, 0.3454], ["O", 0.9486, 0.8607, 0.9832], ["O", 0.7943, 0.8962, 0.6209], ["O", 0.4097, 0.26, 0.3856], ["O", 0.8512, 0.1493, 0.6044], ["O", 0.9021, 0.4878, 0.2906], ["O", 0.2952, 0.5737, 0.2954], ["O", 0.1544, 0.8822, 0.1437], ["Mg", 0.4794, 0.0212, 0.9149], ["Mg", 0.2885, 0.6573, 0.449], ["O", 0.4332, 0.3434, 0.6548], ["O", 0.5104, 0.0261, 0.2635], ["Zr", 0.9293, 0.1312, 0.422], ["O", 0.7648, 0.7531, 0.8667], ["Mg", 0.5729, 0.3891, 0.7762], ["O", 0.0565, 0.0945, 0.7397], ["Mg", 0.6737, 0.5895, 0.1043], ["Mg", 0.2152, 0.814, 0.9811], ["Zr", 0.934, 0.6894, 0.9137], ["Mg", 0.7588, 0.3092, 0.5314], ["O", 0.5433, 0.6329, 0.993], ["O", 0.2599, 0.0164, 0.3857], ["O", 0.7551, 0.4205, 0.0785], ["O", 0.6434, 0.2408, 0.2043], ["Mg", 0.4375, 0.6848, 0.6397], ["Zr", 0.4673, 0.1553, 0.6543], ["O", 0.4943, 0.0179, 0.5378], ["Zr", 0.1963, 0.4568, 0.2093], ["Mg", 0.467, 0.4015, 0.4766], ["O", 0.3155, 0.6834, 0.0466]]}, "run_times": ["r²SCAN and HSE06 on the channel in our DFT code, 2 runs (3 to 12 atoms): 8 to 30 s each on 16 vCPUs (AMD EPYC, Intel Xeon).", "melt, quench and vibrations of the glass with PET-MAD, 6 runs (113 atoms): 1,947 to 2,046 s each on 4 vCPUs (AMD EPYC).", "r²SCAN relaxation of the glass in our DFT code, 6 runs (113 atoms): 136 to 338 s each on 16 vCPUs (AMD EPYC, Intel Xeon).", "levels of the glass in our DFT code, once with HSE06 and twice with dielectric-dependent PBE0, 6 runs (113 atoms): 216 to 600 s each on 16 vCPUs (AMD EPYC, Intel Xeon).", "melt and quench of the film with PET-MAD, 16 runs (137 atoms): 1,889 to 3,010 s each on 4 vCPUs (AMD EPYC).", "relaxation of the sheet on the film with PET-MAD and D3, 16 runs (173 atoms): 485 to 681 s each on 4 vCPUs (AMD EPYC).", "r²SCAN+rVV10 relaxation of the stack in our DFT code, 16 runs (173 atoms): 61 to 144 s each on 16 vCPUs (AMD EPYC, Intel Xeon)."]}